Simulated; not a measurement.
{"formula": "GeSe", "space_group": "Pnma", "property": "surface energy and band edges", "of": {"face": "(0 0 1)", "termination": "Ge, with Se at 1.70 Å beneath it as cut"}, "method": {"name": "r²SCAN+rVV10 on a slab, with HSE06 for the band edges that are marked so", "program": "dft", "known_error": "In our tests on ten faces, ionisation energies were on average 0.4 eV off in HSE06 and 0.8 in r²SCAN, and up to 1.1 and 1.7 too low (MgO), and seven faces' affinities 0.3 and 0.4 eV off on average, and up to 0.9 and 1.2; the surface energy is untested."}, "notes": ["Layers, chains or molecules can stay where the learned potential left them, with forces under the limit, so the outer atoms' moves are unsure.", "The cut isn't flat, but goes round some atoms.", "The cut breaks 4.8 Ge–Se (2.56 Å) bonds per nm², for the two new faces together.", "The slab is bare and stoichiometric. A learned potential (PET-OMat) chose its cut and starting positions, from which r²SCAN+rVV10 relaxed it, with its middle held. A reconstruction may have been missed.", "The remaining notes are on the crystal's structure and ground state.", "A real form can lie above another if it is made at high pressure or temperature. DFT can also misrank two forms, as r²SCAN puts rutile above anatase, and hcp Co above bcc."], "caution": "The crystal's structure or ground state is in some doubt; see the notes after the results.", "values": {"surface_energy_J_per_m2": 0.35, "ionisation_energy_eV": 4.76, "electron_affinity_eV": 3.73, "ionisation_energy_hse06_eV": 4.85, "electron_affinity_hse06_eV": 3.49, "gap_at_face_eV": 1.03, "tensile_surface_stress_averaged_over_directions_N_per_m": 0.4, "outer_atoms_move_out_from_slab_middle_A": {"Ge": -0.56}}, "measured": ["Measured on GeSe (Pnma): electron affinity 4.27 eV (ionisation energy less the band gap).", "Measured on GeSe (orthorhombic layered, Pnma): ionisation energy 5.48 eV (XPS).", "Measured on GeSe (orthorhombic (GeS-type, Pnma)): ionisation energy 5.47 eV (photoemission)."], "structure": {"cell": {"a": 10.957, "b": 3.798, "c": 4.547}, "sites": [["Ge", "4c", 0.1242, 0.25, 0.1164], ["Se", "4c", 0.3518, 0.25, 0.9896]], "relaxed_in": "r²SCAN+rVV10", "starting_structure": "a measured one from the Crystallography Open Database", "slab": {"atoms": 40, "thickness_A": 22.7, "surface_cell": {"a": 3.8, "b": 10.96, "gamma": 90.0}}}, "ground_state": {"method": "r²SCAN+rVV10", "program": "dft", "energy_above_hull_meV_per_atom": 29, "magnetic_order": "none"}, "notes_on_the_results": {"notes": ["Relaxing forms new Ge–Se bonds of 2.54 Å in place of severed ones.", "The remaining notes are on the crystal's structure and ground state.", "The crystal lies 29 meV per atom above another structure of this formula, one from Alexandria in space group R-3m.", "At its size, the gap in r²SCAN+rVV10 is typically 20 to 40% too narrow, by our tests, and can be under half the real one."]}, "run_times": {"this_property": ["The learned potential PET-OMat, first guess at the structure, which DFT may not use (8 atoms): 14 s on 4 vCPUs (AMD EPYC).", "The learned potential PET-OMat, screening and relaxations of candidate slabs, 3 runs (at most 128 atoms): from 51 s (1 face) to 2.9 min (12 faces) on 16 vCPUs (AMD EPYC), summing to 4.7 min.", "r²SCAN+rVV10 relaxation in a fixed cell (8 atoms, 20 k-points, cell with vacuum, 3 steps): 31 s on 4 vCPUs (AMD EPYC).", "r²SCAN+rVV10 relaxation in a fixed cell, 5 runs (cell with vacuum): from 19 s (16 atoms, 20 k-points, 3 steps) to 3.3 min (40 atoms, 10 k-points, 6 steps) on 16 vCPUs (AMD EPYC), summing to 11 min.", "r²SCAN+rVV10 single point, 9 runs: from 7 s (8 atoms, 90 k-points) to 91 s (24 atoms, 12 k-points, cell with vacuum) on 4 vCPUs, summing to 5.6 min.", "r²SCAN+rVV10 single point, 3 runs (12 k-points, cell with vacuum): from 23 s (24 atoms) to 3.0 min (40 atoms) on 16 vCPUs, summing to 4.2 min.", "r²SCAN+rVV10 single point with band energies, 3 runs (cell with vacuum): from 12 s (16 atoms, 30 k-points, bands at 33 k-points) to 3.8 min (40 atoms, 12 k-points, bands at 21 k-points) on 16 vCPUs (AMD EPYC), summing to 6.1 min.", "r²SCAN+rVV10 single point with band energies, 2 runs (8 atoms, bands at 1 k-point): 7 s (108 k-points) and 7 s (36 k-points) on 4 vCPUs (AMD EPYC).", "HSE06 single point with band energies (8 atoms, 108 k-points, bands at 3 k-points): 1.8 min on 16 vCPUs (AMD EPYC).", "HSE06 single point, 3 runs (cell with vacuum): from 16 s (8 atoms, 12 k-points) to 8.2 min (24 atoms, 8 k-points) on 16 vCPUs (AMD EPYC), summing to 11 min.", "Together these used 11 vCPU-hours.", "These runs were for 3 cuts of its faces together."]}}